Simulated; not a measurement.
{"formula": "Sr2NpS4", "space_group": "Pbam", "property": "relaxed structure and formation energy", "method": {"name": "r²SCAN+rVV10", "program": "dft", "known_error": "On compounds of Pa to Cm in our tests, with or without rVV10, it missed over 50 measured formation enthalpies by 0.07 to 0.08 eV per atom and 147 volumes by 2.2% on average."}, "notes": ["A learned potential took the relaxation's first steps, and DFT finished it. No distortion of lower symmetry was looked for, except any that an order of spins or orbitals brings, so the crystal may be unstable against one.", "In our tests the cohesive energies of Th to Cm missed by up to 1 eV per atom.", "A label such as S1 counts that element's sites, in the structure's order.", "A partly filled 5f shell has several states in r²SCAN, and a calculation can end in one that is up to 0.1 eV per atom above the lowest, with another gap and another ranking of the magnetic orders.", "The moments on neptunium are the spins alone, without the orbital moment, which opposes the spin and is usually as large or larger. The real moments on neptunium, and their order, may be quite different, or they may vanish.", "Neptunium has no stable isotope, so this crystal is radioactive.", "r²SCAN+rVV10 can choose the wrong magnetic order, or give one to a crystal that really has none."], "values": {"formation_energy_eV_per_atom": -2.23, "cohesive_energy_eV_per_atom": 5.25, "band_gap_eV": 1.25, "gap_is_direct": false, "least_direct_gap_eV": 1.27, "density_g_per_cm3": 4.85, "volume_Å3_per_atom": 26.43, "magnetic_order": "antiferromagnetic", "kind_of_order_is_decided_in_this_method": true, "net_moment_μB_per_formula_unit": 0.0, "dimensions_of_bonding": 3, "is_polar": false, "nearest_neighbours_Å": {"Np–S": 2.64, "Sr–S": 2.96}, "neighbours": {"Sr": "7 S at 2.96 to 3.40 Å", "Np": "6 S (2 at 2.64 and 4 at 2.76 Å) [NpS₆ octahedron, angles 81 to 99°]", "S1": "2 Np at 2.76 Å (99° apart) and 3 Sr (1 at 3.05, 1 at 3.09 and 1 at 3.40 Å)", "S2": "1 Np at 2.64 Å and 4 Sr (2 at 2.96 and 2 at 2.97 Å)"}}, "structure": {"cell": {"a": 7.348, "b": 11.994, "c": 4.198}, "sites": [["Sr", "4g", 0.0837, 0.3172, 0], ["Np", "2b", 0, 0, 0.5], ["S", "4g", 0.2303, 0.0486, 0], ["S", "4h", 0.1337, 0.7958, 0.5]], "relaxed_in": "r²SCAN+rVV10", "before_relaxation": {"source": "a calculated one from the Alexandria database", "space_group": "Pbam", "cell": {"a": 7.373, "b": 12.111, "c": 4.214}, "sites": [["Sr", "4g", 0.0835, 0.3174, 0], ["Np", "2b", 0, 0, 0.5], ["S", "4g", 0.2272, 0.0477, 0], ["S", "4h", 0.1332, 0.7967, 0.5]]}}, "notes_on_the_results": {"notes": ["Through its 7 S, Sr shares faces with 2 Sr, edges with 3 Sr and 4 Np, and corners with 6 Sr and 2 Np. Through its 6 S, Np shares edges with 8 Sr and 2 Np, and corners with 4 Sr.", "The formation energy is relative to fcc Sr (ferromagnetic in r²SCAN+rVV10, unlike the real metal; the moments lower that metal by about 8 meV per Sr atom), α-Np and orthorhombic S₈.", "No energy above the hull was calculated in this method.", "The band gap is indirect, from the zone-boundary point k = (0.5, 0.5, 0.5) to a point near k = (0, 0, 0.4). The least direct gap lies at the zone-boundary point k = (0.5, 0.5, 0.5). r²SCAN puts the filled 5f levels of neptunium too high and the empty ones too low, so the real gap may be much wider than r²SCAN's. Here k is in the reciprocal axes of the conventional cell.", "The gap can differ in other magnetic orders that lie close in energy.", "The f electrons can settle in several states here, and a plain start needn't reach the lowest. So after a first relaxation and search of the magnetic orders, the DFT code searched for it, on coarse settings and with no symmetry imposed. The r²SCAN+rVV10 structure and order were then found again, starting from that search's orbitals. A lower state may still exist, as in a larger cell. Each search of the orbitals was also tried with a negligible U, of 10⁻⁶ eV, which can change where it ends. The crystal isn't compared with competing phases, since their orbitals weren't searched in that way. The ground state wasn't run with spin–orbit coupling."]}, "run_times": {"relaxation_and_ground_state": ["The learned potential PET-OMat, first guess at the structure, which DFT may not use (14 atoms): 8 s on 4 vCPUs (AMD EPYC).", "r²SCAN+rVV10 single point, 24 runs: from 34 s (14 atoms, 30 k-points, light settings) to 22 min (56 atoms, 2×2×2 k-mesh, spin-polarised, light settings) on 4 vCPUs (Intel Xeon), summing to 59 min.", "r²SCAN+rVV10 single point, 15 runs (spin-polarised): from 21 s (28 atoms, 24 k-points, light settings) to 2.3 min (28 atoms, 60 k-points) on 16 vCPUs, summing to 13 min.", "r²SCAN+rVV10 relaxation (14 atoms, 60 k-points, spin-polarised, 5 steps): 95 s on 16 vCPUs (AMD EPYC).", "r²SCAN+rVV10 relaxation (14 atoms, 30 k-points, spin-polarised, 4 steps): 6.8 min on 4 vCPUs (Intel Xeon).", "r²SCAN+rVV10 search for the lowest filling of the orbitals, 6 runs (14 atoms, 6 k-points, spin-polarised, light settings): 40 s to 3.4 min each on 4 vCPUs (Intel Xeon), summing to 11 min.", "r²SCAN+rVV10 single point with band energies, 3 runs (14 atoms, 120 k-points, spin-polarised): from 3.2 min (bands at 35 k-points) to 3.8 min (bands at 20 k-points) on 4 vCPUs (Intel Xeon), summing to 11 min.", "Together these used 9.8 vCPU-hours."]}}